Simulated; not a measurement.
{"formula": "GaSnF4", "space_group": "C2/m", "property": "band gap", "method": {"name": "HSE06, without phonons or spin–orbit coupling, but for the values that name the coupling", "program": "dft"}, "notes": ["HSE06's band edges were sought on its k-mesh, at points where the ground state's bands lie at or near their edges, and where its own levels pointed to a narrower gap. So a place that symmetry doesn't fix is usually taken from those bands, and is only rough.", "The change that spin–orbit coupling makes to the gap is from HSE06 made self-consistent with it.", "Coordinates of k are in the reciprocal axes of the conventional cell."], "structure": {"cell": {"a": 14.558, "b": 4.039, "c": 7.294, "beta": 116.92}, "sites": [["Ga", "4i", 0.0115, 0, 0.1753], ["Sn", "4i", 0.2409, 0, 0.764], ["F", "4i", 0.0876, 0, 0.7271], ["F", "4i", 0.1388, 0, 0.4056], ["F", "4i", 0.2751, 0, 0.1202], ["F", "4i", 0.4887, 0, 0.7911]], "relaxed_in": "r²SCAN", "starting_structure": "a calculated one from the Alexandria database"}, "values": {"band_gap_eV": 4.48, "gap_type": "indirect", "valence_top_at": "near k = (0.72, 0.45, −0.4)", "conduction_bottom_at": "zone-boundary point k = (1, 0, −0.5)", "least_direct_gap_eV": 4.67, "least_direct_gap_at": "zone-boundary point k = (1, 0, −0.5)", "band_gap_with_spin_orbit_eV": 4.46, "least_direct_gap_with_spin_orbit_eV": 4.65}, "ground_state": {"method": "r²SCAN", "program": "dft", "energy_above_hull_meV_per_atom": 126, "band_gap_eV": 3.74, "band_gap_with_spin_orbit_eV": 3.73, "magnetic_order": "none"}, "notes_on_the_results": {"on_the_method": {"known_error": "In our tests on ten ionic halides to which it gave 4 to 6 eV, HSE06 was 1.1 to 2.6 eV narrower than the measured band gap."}}, "run_times": {"this_property": ["HSE06 single point with band energies, 2 runs (12 atoms): 12 s (30 k-points, bands at 1 k-point) and 14 s (36 k-points, bands at 7 k-points) on 16 vCPUs (AMD EPYC).", "HSE06+SOC single point with band energies (12 atoms, 30 k-points, bands at 1 k-point): 44 s on 16 vCPUs (AMD EPYC).", "Together these used 19 vCPU-minutes."]}}